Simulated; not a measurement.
{"formula": "Bi13O20", "space_group": "I23", "property": "band gap", "method": {"name": "HSE06, without phonons or spin–orbit coupling, but for the values that name the coupling", "program": "dft", "known_error": "We have no test on such magnets, and in our tests on 44 magnetic insulators of 3d metals HSE06 missed the measured gap by 0.7 eV on average."}, "notes": ["The least direct gap is taken within one spin.", "That is with the moments along c, and is only an estimate, since a magnet's band edges may be other states in the two methods.", "The remaining notes are on the crystal's structure and ground state.", "r²SCAN can choose the wrong magnetic order, or give one to a crystal that really has none."], "caution": "The crystal's structure or ground state is in some doubt; see the notes after the results.", "structure": {"cell": {"a": 10.322}, "sites": [["Bi", "2a", 0, 0, 0], ["Bi", "24f", 0.016, 0.1772, 0.6789], ["O", "8c", 0.1187, 0.1187, 0.1187], ["O", "8c", 0.3133, 0.3133, 0.3133], ["O", "24f", 0.0091, 0.3665, 0.2584]], "relaxed_in": "r²SCAN", "starting_structure": "a calculated one from the Materials Project"}, "values": {"band_gap_eV": 1.53, "gap_type": "between opposite spins", "valence_top_at": "H", "conduction_bottom_at": "Γ", "least_direct_gap_eV": 2.27, "least_direct_gap_at": "Γ", "band_gap_with_spin_orbit_eV": 1.49, "sizes_of_the_largest_moments_within_atomic_spheres_μB": {"O": 0.2}}, "ground_state": {"method": "r²SCAN", "program": "dft", "energy_above_hull_meV_per_atom": 24, "band_gap_eV": 0.74, "band_gap_with_spin_orbit_eV": 0.7, "magnetic_order": "ferromagnetic", "kind_of_order_is_decided_in_this_method": false}, "notes_on_the_results": {"notes": ["The valence top is in the majority spin, and the conduction bottom in the other.", "The gap with spin–orbit coupling is HSE06's, less the 0.04 eV that the coupling takes from the gap in r²SCAN on this structure.", "The remaining notes are on the crystal's structure and ground state.", "The magnetic order is undecided, since the lowest states are too close to rank with confidence.", "The gap depends on the order: in r²SCAN and on the same k-points, another state, with opposed spins and no net moment, has a gap that is 0.06 eV wider."]}, "run_times": {"this_property": ["HSE06 single point with band energies (33 atoms, 3×3×3 k-mesh, bands at 4 k-points, spin-polarised): 1.9 min on 32 vCPUs (AMD EPYC)."]}}